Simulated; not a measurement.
{"step": "As• + NH₃ → As–NH₂ + H", "site": "a dangling bond on As, backed by one As, one Ga and one In", "place": "1.4 Å into the In₀.₅Ga₀.₅As from interface 2, the lower As-terminated (001) face of In₀.₅Ga₀.₅As under Al₂O₃", "stack": "Al₂O₃ on As-terminated In₀.₅Ga₀.₅As(001)", "series": ["a molecule that passivates one dangling bond and frees an H atom (at H108, a dangling bond on As, backed by one As, one Ga and one In) in a stack of Al₂O₃ on As-terminated In₀.₅Ga₀.₅As(001), by the molecule", "the step X• + NH₃ → X–NH₂ + H (X is the site's own atom), at the dangling bonds in a stack of Al₂O₃ on As-terminated In₀.₅Ga₀.₅As(001)"], "model": "The clean cell has 247 atoms and is 11.8 × 11.7 Å in the plane. It repeats 20 Å of In₀.₅Ga₀.₅As and 12 Å of amorphous Al₂O₃, with no vacuum. The cell is a periodic stack of 20 Å of In₀.₅Ga₀.₅As(001), at its own r²SCAN lattice in the plane, and 12 Å of amorphous Al₂O₃, of about 3.2 g/cm³. The alloy is ordered, with In and Ga in alternate planes that are normal to the interface. The channel's two faces have 13 As–Al and 4 As–H bonds, and 4 As–As between their own atoms. The film has just enough oxygen to close every shell. The learned potentials NEP89 and PET-MAD melted the film and cooled it over about 110 ps, with restraints that kept the faces' chosen bonds, the layers and a small dipole, and kept it from crystallising. It was chosen from several such quenches for a clean gap and a weak field in the channel, in r²SCAN. r²SCAN made and undid 12 defects in it, to let it settle, and relaxed its atoms and its period. A real interface has many local structures, and this is only one model. Its faces' As was allowed to bond to the film's metal but not to O, which sets a large dipole. Seven As atoms there are threefold. In HSE06 the film's bands, and probably its defects' levels with them, lie 1.7 eV lower against the channel than on a cation-terminated (001) face, and the barrier for electrons is 1.1 eV in place of 2.8. Measured barriers are nearer the latter.", "method": "Plane-wave PAW DFT in our DFT code, with waves that fade out about a cutoff of 510 eV and end at 561, the one k-point (¼, ¼, ¼) and 0.01 eV of Gaussian smearing. A model of springs sketched routes for this step, with its possible partners and the sides from which they meet. PET-MAD and another learned potential followed those, and proposed 4 routes. The meta-GGA r²SCAN took a single point at each one's top, and relaxed the ends of each, with all atoms free in a fixed lattice. It ran a climbing-image nudged elastic band of five inner images on 1 of them. The screened hybrid HSE06 then relaxed that route's ends and band again. The values in the double range-separated hybrid HISS and the long-range corrected hybrid LC-ωPBE are single points on HSE06's structures. The values in r²SCAN+rVV10 and the GGA RPBE are single points on r²SCAN's structures. The periodic images of each stage's fitted dipole are removed by this study's own model of layered dielectrics. Every functional's start, top and end were solved with a search for lower electronic states. This is one step at one site of one model, and another mechanism can be lower. The energies have no vibrations, tunnelling or temperature.", "known_errors": "Against 10 measured activation energies of H₂'s reaction with dangling bonds and of the H's loss, with zero-point terms, HSE06 was 0.35 eV off on average (16% of their size). That missed our marks, but beat predicting no change between like cases. The others' mean misses were: HISS 0.36 eV (17%), r²SCAN 0.39 eV (18%). At the Si and Ge of a channel, its barriers counted from H₂ in the gas were on average 0.33 eV too low (21%), and its energies to free an H atom 0.48 eV too high (18%). Some of the measured barriers count from H₂ dissolved in the oxide, which could move that first error by 0.1 eV (6%) either way. Those are all in Si, SiGe, SiC or SiO₂, and no other material's, passivant's or step's energy was checked. In 162 cases drawn at random, a wider search from another seed found a top over 0.1 eV lower in r²SCAN for 11, by up to 1.05 eV (65% of its barrier). In 124 cases, VASP's r²SCAN barrier on the same structures differed by 0.01 eV on average (0.9%). A site alone was relaxed once from the clean stack's structure, with no search for lower forms. ", "notes": ["In HSE06 and r²SCAN the step between the relaxed ends differs from its name, as As7–As8 also breaks.", "In HSE06 and r²SCAN the H that is given off ends bonded to As1, and not as a free atom.", "In r²SCAN another route's end, with the products placed otherwise, lies 0.10 eV under this one's, so the barrier from there is that much higher."], "conventions": "The reaction energy is the end's less the start's. Each is this route's own local minimum, with the reactants or the products side by side, and their lowest form can lie well under it. Atoms keep their numbers in the clean stack, but for added ones and the site's own H, which follow those, and z runs across the layers. Each near atom is given in one periodic image, so a bond may cross the cell's edge. An IAO charge is an atom's charge in our DFT code's intrinsic atomic orbitals.", "bonds_in_HSE06": {"broken": ["As7–As8", "N248–H251"], "formed": ["As1–H251", "As8–N248"]}, "barrier_eV": {"HSE06": 0.96, "HISS": 1.0, "LC-ωPBE": 0.94, "r²SCAN": 0.91, "r²SCAN+rVV10": 0.93, "RPBE": 0.88}, "reverse_barrier_eV": {"HSE06": 0.48, "HISS": 0.49, "LC-ωPBE": 0.53, "r²SCAN": 0.48, "r²SCAN+rVV10": 0.49, "RPBE": 0.48}, "reaction_energy_eV": {"HSE06": 0.48, "HISS": 0.51, "LC-ωPBE": 0.4, "r²SCAN": 0.43, "r²SCAN+rVV10": 0.44, "RPBE": 0.4}, "eV over the neutral dangling bond alone and NH₃ in the gas": {"start": {"HSE06": -0.76, "HISS": -0.89, "LC-ωPBE": -0.91, "r²SCAN": -0.96, "r²SCAN+rVV10": -1.23, "RPBE": -0.01}, "top": {"HSE06": 0.2, "HISS": 0.11, "LC-ωPBE": 0.03, "r²SCAN": -0.05, "r²SCAN+rVV10": -0.3, "RPBE": 0.87}, "end": {"HSE06": -0.28, "HISS": -0.38, "LC-ωPBE": -0.51, "r²SCAN": -0.53, "r²SCAN+rVV10": -0.79, "RPBE": 0.39}}, "agreement_of_the_functionals": {"spread_of_the_barrier": "0.12 eV, or 12% of HSE06's barrier", "all_give_the_reaction_energy_one_sign": true}, "paths": {"HSE06": {"distance_along_it_angstrom": [0.0, 0.83, 1.51, 2.32, 3.1, 3.77, 4.52], "uncorrected_energy_eV": [0.0, 0.09, 0.97, 0.85, 0.64, 0.51, 0.48], "lengths_angstrom": {"As1–H251": [2.42, 2.26, 1.61, 1.52, 1.51, 1.51, 1.51], "As7–As8": [2.43, 2.42, 2.43, 2.48, 2.65, 2.93, 3.04], "As8–N248": [3.16, 3.17, 3.1, 2.73, 2.19, 2.04, 2.02], "N248–H251": [1.03, 1.05, 1.73, 2.24, 2.45, 2.52, 2.55]}}, "r²SCAN": {"distance_along_it_angstrom": [0.0, 0.82, 1.49, 2.15, 2.9, 3.65, 4.37], "uncorrected_energy_eV": [0.0, 0.11, 0.92, 0.81, 0.6, 0.46, 0.43], "lengths_angstrom": {"As1–H251": [2.43, 2.23, 1.61, 1.52, 1.51, 1.51, 1.51], "As7–As8": [2.44, 2.43, 2.44, 2.48, 2.6, 2.91, 3.04], "As8–N248": [3.15, 3.16, 3.08, 2.8, 2.33, 2.08, 2.04], "N248–H251": [1.03, 1.06, 1.75, 2.2, 2.44, 2.53, 2.56]}}}, "hydrogen's_vibrations_in_r²SCAN": {"moving_atoms_with_all_others_held": ["H251"], "harmonic_modes_per_cm": {"start": [1071, 1237, 3052], "top": [618, 851, 1292], "end": [510, 642, 2172]}, "note": "The top's unstable mode needs atoms that are held here, so it isn't among these, and the top's zero-point term keeps a mode too many.", "zero_point_energy_to_add_eV": {"barrier": {"H": -0.161, "D": -0.114}, "reverse_barrier": {"H": -0.035, "D": -0.025}, "reaction_energy": {"H": -0.126, "D": -0.089}}}, "rates": {"about": "Estimates as (kT/h) exp(−barrier/kT), with any zero-point term above, and with no entropy or tunnelling. They are for atoms that already lie as at that end, so the supply of a reactant isn't in them. A barrier under 0.15 eV has none, nor has a path with no top between its ends, or an end that is held or that lies over a dip. The isotope ratio is from the harmonic partition functions of the modes above. An error of 0.1 eV is a factor of 18 at 125 °C, and of 6 at 400 °C.", "forward at 125 °C": {"log10_per_second": {"HSE06": 2.8, "HISS": 2.3, "LC-ωPBE": 3.1, "r²SCAN": 3.4, "r²SCAN+rVV10": 3.2, "RPBE": 3.8}, "spread_in_decades": 1.5, "rate_over_that_with_D_for_every_moving_H": 3.4}, "forward at 400 °C": {"log10_per_second": {"HSE06": 7.2, "HISS": 6.9, "LC-ωPBE": 7.3, "r²SCAN": 7.5, "r²SCAN+rVV10": 7.4, "RPBE": 7.8}, "spread_in_decades": 0.9, "rate_over_that_with_D_for_every_moving_H": 1.8}, "reverse at 125 °C": {"log10_per_second": {"HSE06": 7.3, "HISS": 7.2, "LC-ωPBE": 6.7, "r²SCAN": 7.3, "r²SCAN+rVV10": 7.2, "RPBE": 7.3}, "spread_in_decades": 0.6, "rate_over_that_with_D_for_every_moving_H": 1.4}, "reverse at 400 °C": {"log10_per_second": {"HSE06": 9.8, "HISS": 9.7, "LC-ωPBE": 9.4, "r²SCAN": 9.8, "r²SCAN+rVV10": 9.7, "RPBE": 9.8}, "spread_in_decades": 0.4, "rate_over_that_with_D_for_every_moving_H": 1.2}}, "electrons_in_HSE06": {"gap of In₀.₅Ga₀.₅As, eV": 0.52, "start": {"iao_charges": {"N248": -0.72, "H249": 0.32, "H250": 0.3, "H251": 0.3, "As8": -0.02}, "hirshfeld_spins": {"As8": 0.55}, "localised orbitals over the valence edge of In₀.₅Ga₀.₅As": [{"eV": 0.58, "spin": "down", "filling": 0.0, "largest_shares": {"As8": 0.41, "As23": 0.07, "H250": 0.07}}]}, "top": {"iao_charges": {"N248": -0.89, "H249": 0.28, "H250": 0.26, "H251": 0.11, "As8": 0.03}, "hirshfeld_spins": {"As8": 0.56}, "localised orbitals over the valence edge of In₀.₅Ga₀.₅As": [{"eV": 0.67, "spin": "down", "filling": 0.0, "largest_shares": {"As8": 0.4, "H250": 0.07, "As23": 0.06}}]}, "end": {"iao_charges": {"N248": -0.72, "H249": 0.3, "H250": 0.31, "H251": 0.0, "As8": 0.16}, "hirshfeld_spins": {"As7": 0.47, "As8": 0.13}, "localised orbitals over the valence edge of In₀.₅Ga₀.₅As": [{"eV": -0.08, "spin": "up", "filling": 1.0, "largest_shares": {"As7": 0.28, "As8": 0.17, "Ga14": 0.06}}, {"eV": 0.92, "spin": "down", "filling": 0.0, "largest_shares": {"As7": 0.28, "As8": 0.09, "Ga14": 0.06}}]}}, "ends_in_HSE06": {"start": [{"atom": "N248", "bonds_angstrom": {"H250": 1.014, "H249": 1.017, "H251": 1.03, "Al182": 1.969}, "bond_angles_degrees": [106.1, 108.1, 108.7, 109.4, 111.8, 112.5]}, {"atom": "H249", "bonds_angstrom": {"N248": 1.017}}, {"atom": "H250", "bonds_angstrom": {"N248": 1.014}}, {"atom": "H251", "bonds_angstrom": {"N248": 1.03}}, {"atom": "As8", "bonds_angstrom": {"As7": 2.431, "Ga14": 2.553, "In11": 2.675}, "bond_angles_degrees": [103.2, 118.8, 124.4]}], "end": [{"atom": "N248", "bonds_angstrom": {"H249": 1.015, "H250": 1.022, "As8": 2.023, "Al182": 2.027}, "bond_angles_degrees": [98.2, 104.1, 104.3, 107.3, 107.5, 132.0]}, {"atom": "H249", "bonds_angstrom": {"N248": 1.015}}, {"atom": "H250", "bonds_angstrom": {"N248": 1.022}}, {"atom": "H251", "bonds_angstrom": {"As1": 1.513}}, {"atom": "As8", "bonds_angstrom": {"N248": 2.023, "Ga14": 2.563, "In11": 2.661}, "bond_angles_degrees": [92.1, 106.6, 123.8]}]}, "near_atoms_in_HSE06_angstrom": {"start": {"H251": [-0.41, -0.79, -0.4], "As1": [0.87, 1.05, 0.48], "N248": [-0.58, -1.45, -1.17], "H249": [0.25, -2.04, -1.22], "H250": [-1.38, -2.04, -0.96], "Al182": [-0.83, -0.41, -2.83], "Al130": [1.94, 1.11, -1.7], "O159": [0.92, 0.06, -2.74], "Ga10": [2.44, -0.15, 1.87], "O241": [-2.51, 0.08, -2.29], "In9": [-0.3, 2.93, 1.85], "As8": [-2.71, -1.97, 1.1], "In11": [-0.51, -3.01, 2.21], "As4": [3.19, -2.28, 0.88], "O131": [2.12, -2.64, -2.35], "Al218": [3.42, -1.83, -1.42], "Ga14": [-3.65, 0.21, 2.04], "O136": [-0.29, -1.87, -3.86], "Al124": [1.53, -1.54, -3.72], "O167": [-3.14, -2.58, -2.46], "Al233": [-3.84, -1.04, -2.68], "O156": [-1.15, -4.31, -2.19], "As3": [0.39, -5.09, 0.76], "Al173": [-0.85, -3.56, -3.81], "Al111": [-3.08, -4.24, -1.92], "Al118": [0.26, -5.36, -1.67], "As7": [-4.05, -3.93, 0.57], "As23": [-4.86, -1.46, 3.48]}, "top, those over 0.1 Å from the start": {"H251": [0.0, 0.0, 0.0], "As1": [1.01, 1.14, 0.51], "N248": [-0.59, -1.22, -1.07], "H249": [0.22, -1.82, -1.0], "H250": [-1.39, -1.79, -0.83], "Ga10": [2.48, -0.22, 1.93], "In9": [-0.41, 2.92, 1.91]}, "end, those over 0.1 Å from the start": {"H251": [-0.02, 0.35, 0.59], "As1": [1.16, 1.3, 0.63], "N248": [-0.92, -1.49, -0.94], "H249": [-0.03, -1.28, -0.49], "H250": [-0.84, -2.47, -1.21], "Al182": [-0.96, -0.49, -2.7], "O159": [0.78, -0.02, -2.55], "Ga10": [2.62, -0.18, 2.01], "O241": [-2.63, 0.07, -2.32], "In9": [-0.28, 3.12, 2.03], "As8": [-2.3, -1.7, 0.52], "In11": [-0.54, -2.89, 2.14], "As4": [3.31, -2.25, 0.91], "Ga14": [-3.29, 0.26, 1.84], "O136": [-0.37, -1.92, -3.73], "Al124": [1.44, -1.59, -3.64], "Al233": [-3.94, -1.08, -2.67], "As3": [0.47, -4.99, 0.77], "As7": [-4.09, -4.15, 0.48], "As23": [-4.62, -1.39, 3.29]}}, "run_times": ["r²SCAN relaxation in our DFT code (247 atoms): 162 s on 16 vCPUs (AMD EPYC).", "r²SCAN single point with a search for lower states in our DFT code, 2 runs (246 to 247 atoms): 108 to 149 s each on 32 vCPUs (AMD EPYC).", "sketches of the reaction's routes from a model of springs: 3 s on 2 vCPUs (Intel Xeon).", "searches for saddles and their ends with a learned potential, and not DFT (250 atoms): 100 s on one shared H100.", "r²SCAN single point in our DFT code, 4 runs (250 atoms): 173 to 347 s each on 16 vCPUs (AMD EPYC, AMD EPYC 9755).", "r²SCAN relaxation of a reaction's end in our DFT code, 7 runs (246 to 250 atoms): 303 to 1,242 s each on 16 vCPUs (AMD EPYC, Intel Xeon).", "search of the reaction's routes with the learned potential PET-MAD (250 atoms): 1,041 s on 16 vCPUs (AMD EPYC).", "r²SCAN relaxation of a reaction's end in our DFT code, 2 runs (250 atoms): 22 s each on one H100.", "r²SCAN elastic band in our DFT code (250 atoms): 119 s on one H100.", "r²SCAN single point with a search for lower states in our DFT code, 3 runs (250 atoms): 18 to 21 s each on one H100.", "HSE06 relaxation in our DFT code (247 atoms): 280 s on 32 vCPUs (AMD EPYC).", "HSE06 single point with a search for lower states in our DFT code, 2 runs (246 to 247 atoms): 49 to 54 s each on one H200.", "HSE06 relaxation of a reaction's end in our DFT code, 2 runs (250 atoms): 39 to 46 s each on one H100.", "HSE06 elastic band in our DFT code (250 atoms): 360 s on one H100.", "HSE06 single point with a search for lower states in our DFT code, 3 runs (250 atoms): 58 to 63 s each on one H100.", "HSE06 relaxation of a reaction's end in our DFT code (246 atoms): 35 s on one H200.", "HISS single point with a search for lower states in our DFT code, 3 runs (250 atoms): 69 to 87 s each on one H100.", "HISS single point with a search for lower states in our DFT code, 2 runs (246 to 247 atoms): 68 to 81 s each on one H200.", "RPBE single point with a search for lower states in our DFT code, 3 runs (250 atoms): 18 to 29 s each on one H100.", "RPBE single point with a search for lower states in our DFT code, 2 runs (246 to 247 atoms): 78 to 129 s each on 32 vCPUs (AMD EPYC).", "r²SCAN+rVV10 single point with a search for lower states in our DFT code, 3 runs (250 atoms): 18 to 23 s each on one H100.", "r²SCAN+rVV10 single point with a search for lower states in our DFT code, 2 runs (246 to 247 atoms): 88 to 212 s each on 32 vCPUs (AMD EPYC, Intel Xeon).", "LC-ωPBE single point with a search for lower states in our DFT code, 3 runs (250 atoms): 154 to 163 s each on one H100.", "LC-ωPBE single point with a search for lower states in our DFT code, 2 runs (246 to 247 atoms): 117 to 145 s each on one H200.", "r²SCAN displacements of hydrogen in our DFT code, 3 runs (250 atoms): 958 to 1,072 s each on 16 vCPUs (AMD EPYC, Intel Xeon)."]}